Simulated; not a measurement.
{"formula": "TiTaVIr", "space_group": "F-43m", "property": "Mössbauer parameters", "of": {"nucleus": "193Ir"}, "method": {"name": "r²SCAN", "program": "dft", "known_error": "In our tests its isomer shifts missed 7 measured ones by 0.12 mm/s on average, of a range of 2.5, but none was in an alloy."}, "notes": ["The parameters are for atoms at rest. They are calculated with harder PAW data than usual. Velocities are for the γ ray of 73 keV.", "The hyperfine field rests on the calculated magnetic order, leaves out its orbital and dipolar parts, which can be as large, and isn't given as a value. It has hardly been tested at this nucleus, and may be several times off.", "The isomer shift is against Ir metal, from the density at the nucleus by a straight line that is fitted to the measured shifts of 7 sites. So few sites make the known error itself unsure, and five of them are complex ions, which we calculated in salts of our own choice.", "The values leave out spin–orbit coupling.", "The remaining notes are on the crystal's structure and ground state.", "r²SCAN can give a metal moments that are too large, or that the real one lacks, and can choose the wrong order."], "values": {"sites": {"Ir": {"isomer_shift_mm_per_s": 1.79, "quadrupole_splitting_mm_per_s": 0, "contact_hyperfine_field_T": null}}}, "structure": {"cell": {"a": 6.256}, "sites": [["Ti", "4a", 0, 0, 0], ["Ta", "4b", 0.5, 0.5, 0.5], ["V", "4c", 0.25, 0.25, 0.25], ["Ir", "4d", 0.75, 0.75, 0.75]], "relaxed_in": "r²SCAN", "starting_structure": "a calculated one from the Alexandria database"}, "ground_state": {"method": "r²SCAN", "program": "dft", "energy_above_hull_meV_per_atom": 55, "magnetic_order": "ferromagnetic"}, "notes_on_the_results": {"notes": ["At Ir the calculation gives a contact hyperfine field of −3.4 T, counted as positive along the crystal's net spin moment.", "By Löwdin's projections, Ir's d orbitals hold 7.84 electrons. These counts move charge from anions to cations, so they compare only between sites with like neighbours, and to about 0.03 electron."]}, "run_times": {"this_property": ["r²SCAN single point with electric field gradients (4 atoms, 25×25×25 k-mesh, spin-polarised, 800 eV cutoff): 1.9 min on 16 vCPUs (AMD EPYC).", "r²SCAN single point with electric field gradients (4 atoms, 19×19×19 k-mesh, spin-polarised, 800 eV cutoff): 3.0 min on 4 vCPUs (AMD EPYC).", "r²SCAN single point (4 atoms, 15×15×15 k-mesh, spin-polarised): 59 s on 4 vCPUs (AMD EPYC).", "Together these used 46 vCPU-minutes."]}}